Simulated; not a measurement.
{"material": "amorphous Zr₄₆La₂₄Hf₂₁Al₉ oxide", "family": "amorphous high-κ oxides", "design": {"base": "Zr", "second": "Hf", "second_percent": 21, "third": "Al", "third_percent": 9, "fourth": "La", "fourth_percent": 24, "nitrogen": 0}, "nominal_atomic_percent": {"Al": 3.17, "Hf": 7.41, "La": 8.47, "O": 64.73, "Zr": 16.23}, "method": "One cell of this glass, which learned potentials quenched from the melt and DFT then relaxed. One cell's values scatter about the glass's. Springs kept the hot anions from pairing. So fast a quench leaves more disorder than a real glass has, and the composition may really crystallise or unmix. VASP then calculated the cells in r²SCAN+rVV10 at one k-point, without spin. A cell counts as relaxed if no force is over 0.15 eV/Å. A learned potential proposes how the ions follow a strain or a field, and directions in which it slides are pinned. That can leave one cell's modulus a fifth too high. The moduli are Voigt's averages, an upper bound. Neighbours are counted within 1.32 times the cation's usual distance to its three nearest anions, and their means are over the cations. The mean bond length averages each kind of bond's median. The formation energy is from the elements' crystals and molecules, whose runs had their own cutoff and k-meshes, with no correction. The electrons' responses are plain r²SCAN's. The spectrum is of independent electrons on a finer mesh, with the empty bands raised by HSE06's shift. Tauc's line is fitted where α is 30,000 to 200,000 per cm, and no gap is given where it ends well below the cells' lowest transitions. The index is at 633 nm, from ε∞ in a finite field, with that spectrum's dispersion.", "check_against_measurements": {"summary": "Against measurements on dense films and bulk glasses of oxides and oxynitrides, this method's mean error, and its root-mean-square error in a change, were: density 1% low and 5% (45 cases); Young's modulus 18% low and 21% (29 cases); index 1% high and 3% (34 cases); dielectric constant κ 3% low and 37% (76 cases); Tauc gap 13% low and 23% (31 cases, and 1 with no value). Over amorphous materials of all sorts, they were 1% high and 2% for 50 bond lengths, and 1% high and 13% for 53 coordination numbers. No formation energy or thermal conductivity was compared.", "properties": {"density": {"bar": "met", "least_change_taken_as_resolved": "12%"}, "Young's modulus": {"bar": "missed, with an error in a change of 21% (23% among films), against a bar of 11% and 64% for predicting no change", "least_change_taken_as_resolved": "26%"}, "refractive index": {"bar": "missed, with an error in a change of 4.1% among films, against a bar of 3.5% and 19% for predicting no change", "least_change_taken_as_resolved": "7%"}, "dielectric constant κ": {"bar": "missed, with an error in a change of 37% (45% among films), against a bar of 15% and 90% for predicting no change", "least_change_taken_as_resolved": "57%"}, "Tauc gap": {"bar": "missed, with an error in a change of 23%, against a bar of 9% and 39% for predicting no change", "least_change_taken_as_resolved": "26%"}, "mean bond length": {"bar": "missed, with an error in a change of 2.7% among films, against a bar of 2% and 22% for predicting no change", "least_change_taken_as_resolved": "4%"}, "mean coordination number": {"bar": "missed, with an error in a change of 13% (15% among films), against a bar of 10% and 69% for predicting no change", "least_change_taken_as_resolved": "17%"}}}, "known_limit": "In the comparison with measurements, five of nine films with much La or Zr had a calculated κ of 1.6 to 1.8 times the measured one, though two of LaLuO₃ had a third too little. So a rise in κ that comes from adding either may not be real.", "atoms_in_the_cell": {"Al": 3, "Hf": 8, "La": 9, "O": 66, "Zr": 16}, "density_g_per_cm3": 6.213, "youngs_modulus_gpa": 94.225, "mean_coordination": 6.333, "mean_bond_length_angstrom": 2.206, "formation_energy_ev_per_atom": -3.66, "bulk_modulus_gpa": 89.917, "shear_modulus_gpa": 35.547, "failures": [], "structure_from_the_learned_potential": {"cubic_cell_side_angstrom": 11.226, "positions_angstrom": {"Al": [[7.404, 2.605, 5.848], [8.532, 5.616, 5.062], [7.7, 5.254, 1.898]], "Hf": [[1.731, 7.347, 10.741], [2.495, 3.127, 10.802], [6.068, 5.827, 6.956], [9.017, 0.784, 0.211], [1.785, 0.035, 5.382], [5.205, 3.593, 9.118], [0.439, 6.86, 5.123], [9.901, 6.986, 1.928]], "La": [[4.409, 9.057, 7.201], [0.66, 0.869, 1.967], [6.274, 9.553, 1.149], [8.263, 8.992, 7.205], [0.268, 3.364, 5.615], [10.484, 5.978, 8.349], [0.151, 1.186, 8.755], [6.463, 11.153, 4.619], [6.984, 6.599, 10.085]], "O": [[4.667, 1.651, 8.31], [8.155, 6.22, 3.428], [3.911, 0.288, 5.68], [0.282, 11.129, 6.69], [7.669, 9.12, 3.048], [4.497, 3.152, 11.069], [5.241, 7.765, 2.66], [2.025, 1.684, 3.785], [1.148, 5.699, 9.467], [10.757, 2.635, 3.602], [0.48, 10.59, 3.848], [7.984, 10.365, 10.741], [10.466, 7.777, 3.764], [10.191, 5.423, 5.502], [1.929, 1.868, 6.566], [1.52, 3.563, 1.326], [9.437, 0.305, 2.362], [7.606, 1.875, 1.227], [8.799, 10.109, 5.185], [4.1, 6.614, 6.753], [7.496, 1.974, 7.437], [5.762, 2.258, 5.179], [7.199, 3.804, 2.925], [10.042, 8.841, 1.293], [3.888, 5.237, 2.999], [2.429, 1.165, 0.011], [6.703, 2.354, 9.91], [1.374, 4.958, 4.104], [10.092, 10.131, 8.546], [10.216, 2.339, 0.992], [0.58, 3.064, 10.127], [8.2, 6.789, 0.946], [6.334, 7.577, 7.964], [5.87, 8.987, 5.311], [1.663, 5.62, 6.591], [10.76, 11.045, 11.081], [5.734, 0.232, 2.464], [7.733, 6.916, 5.918], [9.269, 1.579, 9.655], [2.218, 7.458, 4.495], [9.4, 4.652, 10.102], [5.174, 0.29, 11.099], [2.968, 5.927, 0.221], [4.667, 10.191, 9.156], [2.728, 7.721, 8.93], [4.47, 2.782, 2.576], [10.983, 7.83, 6.764], [7.481, 4.337, 5.652], [5.005, 3.985, 7.086], [8.901, 7.726, 9.277], [8.259, 1.772, 4.582], [6.169, 5.213, 0.978], [4.855, 5.603, 9.158], [2.514, 9.089, 0.272], [6.609, 10.602, 7.429], [1.82, 10.687, 9.001], [9.406, 4.624, 1.838], [0.112, 6.294, 0.718], [5.502, 5.863, 4.832], [0.247, 8.252, 9.651], [3.042, 3.714, 8.932], [5.348, 7.778, 0.02], [10.126, 3.429, 7.621], [3.522, 3.722, 5.016], [2.196, 9.498, 6.349], [7.141, 4.753, 8.458]], "Zr": [[5.492, 3.925, 3.97], [4.596, 6.377, 1.278], [3.264, 5.909, 4.981], [10.779, 4.213, 0.275], [2.924, 5.769, 8.333], [8.961, 2.516, 2.818], [6.63, 7.692, 4.07], [3.937, 2.183, 6.43], [6.128, 0.472, 8.999], [9.859, 9.22, 10.383], [8.465, 3.171, 8.767], [0.742, 9.381, 7.782], [2.509, 3.528, 3.1], [3.18, 10.623, 10.445], [9.759, 9.852, 3.537], [5.61, 1.83, 1.109]]}}, "structure_relaxed_by_dft": {"cubic_cell_side_angstrom": 11.213, "positions_angstrom": {"Al": [[7.393, 2.607, 5.844], [8.519, 5.605, 5.055], [7.676, 5.256, 1.887]], "Hf": [[1.726, 7.315, 10.734], [2.496, 3.14, 10.792], [6.066, 5.817, 6.949], [9.011, 0.779, 0.208], [1.803, 0.027, 5.373], [5.215, 3.577, 9.114], [0.435, 6.838, 5.095], [9.872, 6.966, 1.922]], "La": [[4.423, 9.03, 7.22], [0.663, 0.907, 1.959], [6.269, 9.545, 1.153], [8.267, 8.986, 7.183], [0.283, 3.353, 5.628], [10.487, 5.989, 8.326], [0.165, 1.161, 8.744], [6.439, 11.141, 4.628], [6.975, 6.593, 10.063]], "O": [[4.682, 1.649, 8.308], [8.142, 6.211, 3.42], [3.919, 0.293, 5.68], [0.293, 11.09, 6.673], [7.65, 9.136, 3.048], [4.495, 3.136, 11.048], [5.241, 7.753, 2.656], [2.02, 1.705, 3.803], [1.149, 5.655, 9.47], [10.74, 2.686, 3.59], [0.498, 10.587, 3.833], [7.959, 10.361, 10.703], [10.455, 7.763, 3.739], [10.176, 5.409, 5.494], [1.921, 1.857, 6.578], [1.505, 3.555, 1.327], [9.451, 0.323, 2.356], [7.59, 1.831, 1.244], [8.813, 10.099, 5.167], [4.101, 6.603, 6.748], [7.47, 1.994, 7.435], [5.749, 2.266, 5.175], [7.182, 3.808, 2.918], [9.992, 8.829, 1.285], [3.883, 5.244, 2.998], [2.42, 1.164, 0.012], [6.715, 2.351, 9.917], [1.36, 5.002, 4.086], [10.105, 10.114, 8.536], [10.183, 2.351, 0.972], [0.586, 3.049, 10.111], [8.154, 6.808, 0.95], [6.331, 7.569, 7.951], [5.879, 8.972, 5.328], [1.638, 5.62, 6.588], [10.75, 11.025, 11.069], [5.69, 0.232, 2.479], [7.732, 6.908, 5.91], [9.263, 1.558, 9.63], [2.213, 7.474, 4.479], [9.389, 4.658, 10.07], [5.162, 0.294, 11.109], [2.955, 5.866, 0.214], [4.67, 10.18, 9.169], [2.717, 7.686, 8.924], [4.444, 2.806, 2.576], [10.964, 7.824, 6.736], [7.451, 4.34, 5.644], [4.995, 3.985, 7.076], [8.893, 7.716, 9.256], [8.247, 1.775, 4.575], [6.147, 5.194, 0.965], [4.849, 5.59, 9.142], [2.522, 9.042, 0.294], [6.624, 10.586, 7.443], [1.831, 10.641, 9.004], [9.384, 4.643, 1.807], [0.118, 6.297, 0.717], [5.497, 5.875, 4.819], [0.245, 8.207, 9.634], [3.047, 3.691, 8.909], [5.33, 7.77, 0.011], [10.118, 3.409, 7.594], [3.502, 3.739, 5.02], [2.21, 9.478, 6.341], [7.129, 4.743, 8.449]], "Zr": [[5.474, 3.937, 3.977], [4.583, 6.373, 1.264], [3.264, 5.932, 4.966], [10.78, 4.214, 0.257], [2.92, 5.735, 8.316], [8.941, 2.524, 2.811], [6.631, 7.691, 4.065], [3.93, 2.192, 6.442], [6.14, 0.458, 9.022], [9.853, 9.2, 10.372], [8.472, 3.167, 8.766], [0.755, 9.35, 7.766], [2.491, 3.549, 3.104], [3.177, 10.597, 10.46], [9.771, 9.848, 3.515], [5.594, 1.835, 1.133]]}}, "run_times": ["melt and quench on the learned potential PET-MAD-S 1.6 (with VASP's single points, to correct its pressure), 6 runs (97 to 102 atoms): 4,894 to 6,833 s each on 4 vCPUs (AMD EPYC, Intel Xeon).", "r²SCAN+rVV10 relaxation in VASP, 6 runs (97 to 102 atoms): 397 to 1,290 s each on 16 vCPUs (AMD EPYC, Intel Xeon).", "r²SCAN response to a field in VASP, 4 runs (97 to 99 atoms): 2,687 to 4,079 s each on 16 vCPUs (AMD EPYC).", "r²SCAN+rVV10 force constants in VASP, 4 runs (97 to 99 atoms): 600 to 929 s each on 16 vCPUs (AMD EPYC, Intel Xeon).", "r²SCAN+rVV10 elastic constants in VASP, 6 runs (97 to 102 atoms): 1,330 to 2,524 s each on 16 vCPUs (AMD EPYC, Intel Xeon).", "HSE06 levels in VASP, 4 runs (97 to 99 atoms): 359 to 545 s each on 16 vCPUs (AMD EPYC, Intel Xeon).", "r²SCAN optical spectrum in VASP, 4 runs (97 to 99 atoms): 748 to 1,158 s each on 16 vCPUs (AMD EPYC, Intel Xeon).", "r²SCAN response to a field in VASP (again, by damped steps, as the Born charges had missed their sum rule) (99 atoms): 3,556 s on 16 vCPUs (AMD EPYC)."]}